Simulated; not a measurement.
{"formula": "Cs2NaFeF6", "space_group": "Fm-3m", "property": "altermagnetism and spin splitting", "method": {"name": "r²SCAN+U (U = 2.5 eV on Fe)", "program": "dft", "known_error": "Its classing of a given order agreed with a second analysis for all 137 antiferromagnets in our tests, so it is as sure as the calculated order and structure."}, "notes": ["These values belong to the calculated collinear order, which may well not be the real one, and another order would have others.", "The remaining notes are on the crystal's structure and ground state.", "The measured crystal that matches it was made under high pressure, and may be only metastable at normal pressure.", "In our tests on five chlorides and bromides, the gap in r²SCAN with a U was up to 1.5 eV too narrow. We have tested no fluoride, whose gap may be several eV too narrow.", "r²SCAN+U can choose the wrong magnetic order, or give one to a crystal that really has none."], "structure": {"cell": {"a": 8.721}, "sites": [["Cs", "8c", 0.25, 0.25, 0.25], ["Na", "4a", 0, 0, 0], ["Fe", "4b", 0.5, 0.5, 0.5], ["F", "24e", 0.275, 0, 0]], "relaxed_in": "r²SCAN+U (U = 2.5 eV on Fe)", "starting_structure": "a measured one from the Crystallography Open Database"}, "values": {"is_altermagnet": false, "largest_spin_moment_within_a_sphere_μB": 4.1}, "ground_state": {"method": "r²SCAN+U", "program": "dft", "energy_above_hull_meV_per_atom": 0, "magnetic_order": "antiferromagnetic"}, "notes_on_the_results": {"notes": ["In the calculated order, spins are opposed in 2/3 of the Fe–Fe pairs at 6.17 Å and in none at 8.72 Å. The real crystal's pattern can be another.", "It isn't an altermagnet, since a translation takes one spin's atoms to the other's, which makes the two spins' bands the same at every k-point. None of the orders that were searched is one."]}}